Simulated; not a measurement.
{"formula": "RbZnPO4", "space_group": "P2_1", "property": "relaxed structure and formation energy", "method": {"name": "r²SCAN", "program": "dft", "known_error": "On oxides and halides in our tests, it missed measured formation enthalpies by 0.07 eV per atom and volumes by 1% on average. Its competing phases and elements may have used any of our builds. Put on one zero, their energies agreed within 0.13 meV per atom in nine of ten, but about one magnetic run in fifty ended in another state."}, "notes": ["A learned potential took the relaxation's first steps, and DFT finished it. No distortion of lower symmetry was looked for, except any that an order of spins or orbitals brings, so the crystal may be unstable against one.", "The hull is built from a list of measured and predicted phases of these elements, in the same method. Most of those were relaxed by a learned potential and then loosely by DFT, which in a few left the potential's cell as it was.", "A label such as Rb1 counts that element's sites, in the structure's order.", "The formation energy is relative to bcc Rb, hcp Zn, black P (measured enthalpies usually start from red P or else from white P, which lies higher) and O₂ molecules.", "Our list of phases has no other structure of this formula, so none was compared.", "The gap in r²SCAN is typically 20 to 30% too narrow, by our tests."], "structure": {"cell": {"a": 8.886, "b": 5.412, "c": 8.906, "beta": 90.34}, "sites": [["Rb", "2a", 0.0028, 0, 0.3124], ["Rb", "2a", 0.4902, 0.462, 0.801], ["Zn", "2a", 0.1706, 0.009, 0.9078], ["Zn", "2a", 0.3252, 0.465, 0.4233], ["P", "2a", 0.1906, 0.5066, 0.0985], ["P", "2a", 0.3063, 0.9729, 0.5785], ["O", "2a", 0.0333, 0.4761, 0.1682], ["O", "2a", 0.203, 0.3605, 0.9501], ["O", "2a", 0.221, 0.2157, 0.5439], ["O", "2a", 0.2239, 0.7606, 0.4961], ["O", "2a", 0.2236, 0.7831, 0.0693], ["O", "2a", 0.3095, 0.406, 0.2096], ["O", "2a", 0.3095, 0.9237, 0.7489], ["O", "2a", 0.4667, 0.998, 0.5192]], "relaxed_in": "r²SCAN", "before_relaxation": {"source": "a calculated one from the Materials Project", "space_group": "P2_1", "cell": {"a": 9.003, "b": 5.499, "c": 9.092, "beta": 90.19}, "sites": [["Rb", "2a", 0.0018, 0, 0.3128], ["Rb", "2a", 0.4913, 0.4764, 0.8016], ["Zn", "2a", 0.171, 0.0095, 0.9081], ["Zn", "2a", 0.3251, 0.4714, 0.4231], ["P", "2a", 0.1921, 0.507, 0.0977], ["P", "2a", 0.3058, 0.9751, 0.5776], ["O", "2a", 0.0342, 0.4764, 0.164], ["O", "2a", 0.2087, 0.3586, 0.9524], ["O", "2a", 0.2224, 0.2167, 0.5409], ["O", "2a", 0.222, 0.7641, 0.4974], ["O", "2a", 0.2257, 0.7809, 0.0669], ["O", "2a", 0.3082, 0.411, 0.2107], ["O", "2a", 0.3076, 0.9293, 0.7464], ["O", "2a", 0.466, 0.9917, 0.5189]]}}, "values": {"formation_energy_eV_per_atom": -2.313, "energy_above_hull_meV_per_atom": 0, "cohesive_energy_eV_per_atom": 4.74, "band_gap_eV": 4.49, "gap_is_direct": true, "least_direct_gap_eV": 4.49, "density_g_per_cm3": 3.81, "volume_Å3_per_atom": 15.3, "magnetic_order": "none", "dimensions_of_bonding": 3, "is_polar": true, "nearest_neighbours_Å": {"P–O": 1.53, "Zn–O": 1.92, "Rb–O": 2.83}, "neighbours": {"Rb1": "8 O at 2.83 to 3.16 Å [2 more O at 3.62 to 3.64 Å]", "Rb2": "9 O at 2.89 to 3.56 Å [3 more O at 3.80 to 3.84 Å]", "Zn1 and Zn2": "4 O at 1.92 to 1.96 Å [ZnO₄ tetrahedron, angles 99 to 116°]", "P1 and P2": "4 O at 1.53 to 1.55 Å", "O1, O2, O4, O5 and O7": "1 P at 1.54 to 1.55 Å, 1 Zn at 1.94 to 1.96 Å (P–O–Zn 123 to 134°) and 2 Rb at 2.86 to 3.36 Å", "O3": "1 P at 1.55 Å, 1 Zn at 1.96 Å (P–O–Zn 117°) and 3 Rb (1 at 2.83, 1 at 3.05 and 1 at 3.56 Å)", "O6": "1 P at 1.54 Å, 1 Zn at 1.93 Å (P–O–Zn 128°) and 2 Rb at 2.99 and 3.50 Å", "O8": "1 P at 1.53 Å, 1 Zn at 1.92 Å (P–O–Zn 143°) and 1 Rb at 2.89 Å"}, "shortest_distances_of_other_pairs_Å": {"Rb–P": 3.58, "Rb–Zn": 3.64}, "lowest_mixture_of_other_formulas": [{"formula": "RbZn4(PO4)3", "space_group": "Pccn", "share_of_atoms": 0.571, "formation_energy_eV_per_atom": -2.206, "structure_is_by_analogy": true}, {"formula": "Rb4P2O7", "space_group": "P6_3/mmc", "share_of_atoms": 0.371, "formation_energy_eV_per_atom": -2.411, "structure_is_by_analogy": true}, {"formula": "ZnO", "space_group": "P6_3mc", "share_of_atoms": 0.057, "formation_energy_eV_per_atom": -1.636, "structure_is_from": "the Materials Project"}], "energy_above_that_mixture_meV_per_atom": -63}, "notes_on_the_results": {"notes": ["Through its 4 O, each Zn shares corners with 4 P. Through its 4 O, each P shares corners with 4 Zn. That count leaves out Rb.", "The relaxed crystal is itself among the listed phases, one from the Materials Project, and the Materials Project or the COD lists a sample in its space group.", "No moments survive from a start with parallel spins.", "The band gap is direct, at Γ. The valence bands are as high at the zone-boundary point k = (0, 0, 0.5), to within 0.01 eV. Here k is in the reciprocal axes of the conventional cell."]}, "run_times": {"relaxation_and_ground_state": ["The learned potential PET-MAD, first guess at the structure, which DFT may not use (28 atoms): 18 s on 4 vCPUs (AMD EPYC).", "r²SCAN single point, 2 runs (28 atoms): 16 s (24 k-points, spin-polarised) and 17 s (90 k-points) on 16 vCPUs (AMD EPYC).", "r²SCAN relaxation (28 atoms, 24 k-points, 5 steps): 16 s on 16 vCPUs (AMD EPYC).", "r²SCAN single point with band energies, 2 runs (28 atoms, 24 k-points): 10 s (bands at 11 k-points) and 17 s (bands at 47 k-points) on 16 vCPUs (AMD EPYC).", "Together these used 21 vCPU-minutes."]}}